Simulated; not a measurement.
{"reaction": "SiH2Br2 → SiBr2 + H2", "what": "Reductive elimination of H–H from dibromosilane, in the gas", "about": "Each species is calculated as one uncharged molecule in vacuum, in its lowest form found, whatever its form in a real solid, liquid or vapour. Molecules are chosen to fill series, and some have never been made.", "series": ["Reductive elimination of H–H from SiH2Z2, in the gas"], "method": {"program": "The DFT code, in Gaussian basis sets, with all electrons and scalar relativity (X2C).", "structures": "Shapes, conformers and spins were searched with the learned potential OrbMol-v2. The lowest few of each spin were then relaxed in PBE0-D3(BJ), which also gave the harmonic vibrations. That used x2c-TZVPPall on C and H, and the energies' basis on other atoms.", "energies": "Single points on those structures, each with a search for lower electronic states, in x2c-TZVPPall (quadruple zeta from K on) with added diffuse functions, and with no counterpoise correction. Open shells are unrestricted, and so is a singlet where that lowers it. Each species has the spin that is lowest in ωB97M-V, which is the main method. ωB97M(2) is a double hybrid.", "CCSD(T)": "On restricted Hartree–Fock orbitals, in x2c-TZVPPall, plus MP2's change on going to x2c-QZVPPall with added diffuse functions. Hf to Hg instead have cc-pwCVTZ-PP and cc-pwCVQZ-PP, with core potentials. The valence is correlated, with any shells just under it, and the rest is frozen. It isn't extrapolated to a complete basis.", "thermal_terms": "An ideal gas at 1 bar, of rigid rotors with PBE0-D3(BJ)'s unscaled harmonic vibrations. The entropy of modes under about 100 cm⁻¹ is damped by Grimme's formula. Only one conformer counts, so entropies and free energies of floppy molecules are rough. All the methods share these terms, and the spin–orbit shift.", "charges_and_bond_orders": "Intrinsic charges and spin populations come from the DFT code's own form of intrinsic atomic orbitals, and bond orders are Wiberg–Mayer indices in similar orbitals.", "spin_orbit_coupling": "Only degenerate radicals' first-order lowering is counted, from their PBE0 orbitals, or for a free atom from the DFT code's built-in PBE atom."}, "check_against_measurements": "On 16 measured enthalpies of reductive elimination (of H2, CH4, SiH4 or a halogen, mostly from groups 13 and 14), ωB97M-V is off by a mean of 11 kJ/mol (3.7%), and passes the marks that were set beforehand. Its changes between like molecules are 14% off, and 16 of the 16 clear ones have the right sign. The other methods' mean errors are PBE0-D3(BJ) 2.6% on 17, r²SCAN-D4 5.1% on 17, ωB97M(2) 2.3%, CCSD(T) 2.1% on 17. Cases that the two ωB97M functionals were probably fitted to don't count for those.", "check_of_the_search": "Of 139 random reactions that were searched again, with 2.5 times the effort and other random starts, 0 of 263 species and 2 of 32 saddles came out over 4 kJ/mol lower. The largest fall in a barrier was 41 kJ/mol (13%). The reaction enthalpies moved by a mean of 0.1 kJ/mol (0.04%). That leaves out 1 whose repeat hadn't ended.", "products_less_reactants": {"enthalpy_at_298_K_kJ_per_mol": {"ωB97M-V": 135.8, "PBE0-D3(BJ)": 147.4, "r²SCAN-D4": 147.4, "ωB97M(2)": 141.2, "CCSD(T)": 143.0}, "agreement": "The 5 values agree on its sign. They span 12 kJ/mol, or 9% of ωB97M-V's.", "its_parts_kJ_per_mol": {"ωB97M-V electronic energy": 147.1, "spin–orbit shift": 0.0, "PBE0-D3(BJ) zero-point energy": -19.0, "heating to 298 K": 7.7}, "PBE0-D3(BJ)_entropy_at_298_K_J_per_mol_K": 125, "ωB97M-V_Gibbs_energy_at_1_bar_kJ_per_mol": {"298 K": 98, "500 K": 72, "700 K": 46}, "D3(BJ)_dispersion's_part_of_PBE0's_value_kJ_per_mol": 2.7}, "barrier": {"path": "One step, in the reactant's spin, in which a hydrogen moves from the centre to the ligand, which leaves. No other mechanism was searched, and one may be faster.", "search": "It's the lowest found in 16 tries with the learned potential OrbMol-v2, refined in PBE0-D3(BJ). It was followed downhill to both sides in PBE0-D3(BJ) too.", "check_against_measurements": "A check on 9 measured activation energies (of β-hydride elimination from alkyls of B, Al and Ga, and of the decay of SiH4, Si2H6 and GeH4) missed its marks, as only 5 gave a saddle in PBE0. With ωB97M-V added for such saddles, 9 of the same cases give one, and ωB97M-V is off by a mean of 10 kJ/mol (6.3%), and most on Si2H6, whose saddle lies under its products. Its changes between like molecules are 83% off, and too few are clear for a verdict.", "from_the_separate_reactants_to_the_saddle_without_tunnelling": {"enthalpy_at_298_K_kJ_per_mol": {"ωB97M-V": 289.9, "PBE0-D3(BJ)": 276.9, "r²SCAN-D4": 273.7, "ωB97M(2)": 299.9, "CCSD(T)": 291.3}, "agreement": "The 5 values agree on its sign. They span 26 kJ/mol, or 9% of ωB97M-V's.", "its_parts_kJ_per_mol": {"ωB97M-V electronic energy": 301.0, "spin–orbit shift": 0.0, "PBE0-D3(BJ) zero-point energy": -11.3, "heating to 298 K": 0.1}, "PBE0-D3(BJ)_entropy_at_298_K_J_per_mol_K": 7, "ωB97M-V_Gibbs_energy_at_1_bar_kJ_per_mol": {"298 K": 288, "500 K": 287, "700 K": 285}, "D3(BJ)_dispersion's_part_of_PBE0's_value_kJ_per_mol": -0.1}, "saddle_in_PBE0-D3(BJ)": {"imaginary_wavenumber_cm⁻¹": 1386, "breaking": [{"bond": "Si–H", "length_Å": 1.679, "order": 0.77}, {"bond": "Si–H", "length_Å": 1.504, "order": 0.7}], "forming": [{"bond": "H–H", "length_Å": 1.199, "order": 0.19}], "moving_hydrogen's_intrinsic_charge_e": 0.0, "centre's_intrinsic_charge_e": 0.36, "atoms_Å": "Si 0.000 0.000 0.000; H -0.179 1.328 -1.013; H -0.787 1.282 0.020; Br 2.198 0.270 0.118; Br -0.592 -1.416 -1.600"}}, "rates": {"method": "Transition-state theory for this one path, with no tunnelling or recrossing. It's capped where the step or its reverse would outrun the collisions of hard spheres 5 Å across. It's the forward rate alone, in the high-pressure limit, so a small molecule at a reactor's pressure can be far slower, and a surface far faster. The rates aren't checked against measurements, and an error of 10 kJ/mol changes one 8-fold at 300 °C. The methods share their entropies, whose error can be tenfold too, and isn't in the spread.", "200 °C": {"log10_of_the_rate_per_s": {"ωB97M-V": -18.7, "PBE0-D3(BJ)": -17.2, "r²SCAN-D4": -16.9, "ωB97M(2)": -19.8, "CCSD(T)": -18.8}, "spread_across_methods_in_powers_of_ten": 2.9, "in_ωB97M-V": {"set_by": "the saddle", "ΔH_kJ_per_mol": 290, "log10_of_the_prefactor_of_exp(−ΔH/RT)_per_s": 13.3}}, "300 °C": {"log10_of_the_rate_per_s": {"ωB97M-V": -13.0, "PBE0-D3(BJ)": -11.8, "r²SCAN-D4": -11.5, "ωB97M(2)": -13.9, "CCSD(T)": -13.1}, "spread_across_methods_in_powers_of_ten": 2.4, "in_ωB97M-V": {"set_by": "the saddle", "ΔH_kJ_per_mol": 289, "log10_of_the_prefactor_of_exp(−ΔH/RT)_per_s": 13.4}}, "400 °C": {"log10_of_the_rate_per_s": {"ωB97M-V": -9.0, "PBE0-D3(BJ)": -8.0, "r²SCAN-D4": -7.8, "ωB97M(2)": -9.8, "CCSD(T)": -9.1}, "spread_across_methods_in_powers_of_ten": 2.0, "in_ωB97M-V": {"set_by": "the saddle", "ΔH_kJ_per_mol": 289, "log10_of_the_prefactor_of_exp(−ΔH/RT)_per_s": 13.4}}}, "species": [{"species": "SiH2Br2", "name": "dibromosilane", "formula": "H2Br2Si", "spin": "singlet", "starts_relaxed": {"by the learned potential": 16, "by DFT, until clearly higher": 3}, "in_PBE0-D3(BJ)": {"bonds_to_the_centre": [{"ligand": "H", "count": 2, "distances_Å": {"Si–H": 1.475}, "bond_order": 0.91, "relaxed_force_constant_N_per_m": 294, "ligand's_intrinsic_charge_e": -0.11}, {"ligand": "Br", "count": 2, "distances_Å": {"Si–Br": 2.205}, "bond_order": 0.95, "relaxed_force_constant_N_per_m": 237, "ligand's_intrinsic_charge_e": -0.25}], "angles_degrees": {"Br–Si–Br": [111], "Br–Si–H": [108], "H–Si–H": [113]}, "centre's_charge_e": {"intrinsic": 0.72, "Bader": 2.69}, "dipole_moment_D": 1.04, "highest_filled_level_eV": -8.6, "orbital_gap_eV": 7.78, "zero_point_energy_kJ_per_mol": 50.9, "entropy_at_298_K_J_per_mol_K": 310, "strongest_harmonic_infrared_bands_[cm⁻¹,km/mol]": [[469, 100], [832, 256], [935, 101], [2258, 57], [2276, 58]], "atoms_Å": "Si 0.000 0.000 0.000; H -0.042 1.092 -0.991; H -0.880 0.251 1.157; Br 2.071 -0.198 0.731; Br -0.661 -1.856 -0.988"}}, {"species": "SiBr2", "name": "silicon dibromide", "formula": "Br2Si", "spin": "singlet", "spins_tried": ["singlet", "triplet"], "starts_relaxed": {"by the learned potential": 14, "by DFT, until clearly higher": 6}, "in_PBE0-D3(BJ)": {"bonds_to_the_centre": [{"ligand": "Br", "count": 2, "distances_Å": {"Si–Br": 2.246}, "bond_order": 1.12, "relaxed_force_constant_N_per_m": 195, "ligand's_intrinsic_charge_e": -0.22}], "angles_degrees": {"Br–Si–Br": [102]}, "centre's_charge_e": {"intrinsic": 0.45, "Bader": 1.34}, "dipole_moment_D": 0.83, "highest_filled_level_eV": -7.54, "orbital_gap_eV": 4.48, "zero_point_energy_kJ_per_mol": 5.6, "entropy_at_298_K_J_per_mol_K": 305, "strongest_harmonic_infrared_bands_[cm⁻¹,km/mol]": [[406, 199]], "atoms_Å": "Si 0.000 0.000 0.000; Br 1.300 0.290 -1.808; Br 1.231 -1.410 1.240"}}, {"species": "H2", "name": "hydrogen", "formula": "H2", "smiles": "[H][H]", "spin": "singlet"}], "run_times": ["search over shapes, conformers and spins, with the learned potential OrbMol-v2, 3 runs (2 to 5 atoms): 10 to 26 s each on 4 vCPUs (AMD EPYC).", "PBE0-D3(BJ) relaxations and vibrations, in the DFT code, 3 runs (2 to 5 atoms): 3 to 143 s each on 4 vCPUs (AMD EPYC).", "single points in four functionals, with PBE0's charges and bond orders, in the DFT code, 4 runs (2 to 5 atoms): 10 to 69 s each on 4 vCPUs (AMD EPYC).", "CCSD(T) in a triple-zeta basis, and MP2 in a quadruple-zeta one, in the DFT code, 3 runs (3 to 5 atoms): 6 to 16 s each on 8 vCPUs (AMD EPYC).", "CCSD(T) in a triple-zeta basis, and MP2 in a quadruple-zeta one, in the DFT code (2 atoms): 3 s on 4 vCPUs (AMD EPYC).", "search for the saddle point, with the learned potential OrbMol-v2 (5 atoms): 41 s on 4 vCPUs (AMD EPYC).", "PBE0-D3(BJ) saddle search and vibrations, in the DFT code (5 atoms): 214 s on 4 vCPUs (AMD EPYC)."]}